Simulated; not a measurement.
{"film": "amorphous Ga₂O₃", "atoms_in_a_cell": {"Ga": 72, "O": 108}, "method": "Plane-wave PAW calculations in our DFT code, on periodic amorphous cells of about 72 metal atoms, which a learned potential quenched and r²SCAN relaxed. The other methods are single points there, and the nuclei are at rest. DD-PBE0 has 1/ε∞ of exact exchange, and HISS is a double range-separated hybrid. DD-RSH-CAM has Thomas and Fermi's range here, counting the d shells, which isn't fitted to ε(q) as the published method's is. In the gaps that share is 0.307 and that range 1.3 Å⁻¹, while for ε∞ DD-PBE0's share is 1.11 over r²SCAN's ε∞ of the cell. The structures are from the one k-point (¼, ¼, ¼), and the levels and masses from a 2×2×2 mesh that includes Γ. Permittivities are by perturbation theory, with the field on a shifted 2×2×2 mesh. The middle of the smooth cutoff is at 540 eV, or 510 in the hybrids and 570 in TASK, and the ageing's trials were at 330.", "film's_making": "The film is modelled by 8 cubic, periodic and stoichiometric cells of 180 atoms, with no surface and no hydrogen of their own. A learned potential cooled each from a melt, at 10 K/ps from 1,900 to 700 K, at no pressure. r²SCAN relaxed the cells to zero pressure, though a cube keeps a shear stress of about 1 GPa, and aged them: it put a vacancy (neutral, and +2) or a proton at each O, or a hydride beside each metal atom, relaxed, undid that and relaxed again, and kept any form that was over 0.04 eV lower with no O–O or metal–metal bond. A wider search can still find lower ones. A sputtered or ALD film isn't made so, and its structure may differ.", "definitions": "The gap is from the highest filled level to the lowest empty one. The former is a localised tail state, so it isn't a Tauc gap. An edge's zero is the electrostatic potential within 0.5 Å of the O nuclei, less the free atom's, as a mean. It depends on the PAW datasets, so only changes between films in one method mean anything. Those aren't band offsets, since the zero moves with O's neighbours, as a core level does. The mass is the mean of three at the conduction band's minimum, with no carriers. The ions' part is harmonic and at fixed strain, and one soft mode can raise it greatly, so a film's is its cells' median. A metal atom is bonded to each O within 2.65 Å for In, 2.4 for Ga and 2.5 for Zn. The number of atoms that a state is spread over is the inverse of the sum of their shares' squares. Bragg strength is the mean of the three largest |⟨exp(ik·r)⟩|², and crystal-like atoms are counted by Steinhardt's q₆, each for the more ordered of the cations and the anions. A cell that passed 0.35 or 25% was dropped.", "known_errors": "In one cell of InGaZnO₄, Γ alone gave gaps within 0.05 eV (1.1%) of this mesh's in r²SCAN, TASK, HSE06, PBE0, DD-RSH-CAM and G₀W₀, and finer meshes raised r²SCAN's ε∞ by 0.4%. G₀W₀'s gap there, at Γ, was 21% wider from HSE06 than from r²SCAN. Before any ageing, eight cells of InGaZnO₄ that were three times as large had mean gaps at Γ 11 ± 4% narrower in r²SCAN and 7 ± 2% in HSE06 than eight of this size (with standard errors). So the gap isn't converged in size, probably since a larger cell holds a deeper tail state. In r²SCAN those cells were 1.3 ± 0.8% denser, and their mean bonds 0.1 to 0.2% longer. For ten cells drawn at random across the films, r²SCAN in VASP (at 600 eV, with its own PAW datasets) gave gaps at Γ 1.2 to 2.7% narrower than our DFT code's, and pressures of 0.8 to 1.1 GPa, which our DFT code's stiffnesses turn into 0.8 to 1.2% more volume. With harder datasets, at 750 eV and Γ alone, one of them had −0.6 GPa.", "lab_check": "Against measured films, r²SCAN's densities of InGaZnO₄, In₂O₃ and Ga₂O₃ were 2.3% off and the peaks of six bond lengths 0.9% (root mean squares), within our bars of 5 and 2%. Ten measured gaps, of eight compositions from In:Ga:Zn 1:0:1 to Ga₂O₃, were compared with the nearest of ours. On average HSE06's were 21% too narrow, which misses our bar of 15%, r²SCAN's 56%, TASK's 25% and those of G₀W₀ on r²SCAN 6%, while HISS's were 8% too wide, DD-PBE0's 9% and DD-RSH-CAM's 34%. A measured gap is an extrapolated onset, which leaves out the tail states that set these. HSE06's changes with composition were off by 18% of the measured changes (0.14 eV), within our bar of 50%. With no bar set, for InGaZnO₄ and Ga₂O₃ the root of DD-PBE0's ε∞ was 3 to 5% under the refractive index at 620 to 980 nm, and that ε∞ with the ions' part was 1 and 10% over the static permittivity. The masses and edges weren't checked.", "cell": 7, "structure_in_r²SCAN": {"cube's_side_Å": 12.8044, "positions_Å": ["Ga 10.238 5.018 9.271", "Ga 9.027 3.051 3.133", "Ga 6.846 2.046 8.607", "Ga 9.158 5.150 6.354", "Ga 12.354 12.465 6.838", "Ga 8.487 9.453 8.951", "Ga 11.709 0.299 0.799", "Ga 6.214 12.403 12.365", "Ga 8.745 11.139 0.776", "Ga 10.956 0.700 3.970", "Ga 1.747 11.317 8.843", "Ga 11.512 3.800 5.481", "Ga 4.657 7.322 8.122", "Ga 5.128 7.641 1.991", "Ga 2.335 2.711 9.118", "Ga 1.235 5.574 5.324", "Ga 4.864 10.283 6.942", "Ga 1.589 2.672 5.960", "Ga 7.268 5.026 1.140", "Ga 9.562 12.641 8.254", "Ga 3.610 10.427 12.646", "Ga 5.345 2.292 1.627", "Ga 1.649 8.364 7.261", "Ga 9.656 12.802 11.344", "Ga 10.787 2.734 11.395", "Ga 11.473 10.645 9.522", "Ga 1.652 7.695 3.414", "Ga 2.420 8.503 10.472", "Ga 7.995 1.899 0.214", "Ga 9.570 10.764 3.863", "Ga 7.692 7.811 2.995", "Ga 3.955 0.673 7.255", "Ga 5.919 10.750 2.169", "Ga 12.185 9.205 4.852", "Ga 8.755 2.120 6.085", "Ga 5.174 6.484 11.911", "Ga 12.589 7.214 1.230", "Ga 0.249 0.609 10.724", "Ga 7.944 7.785 11.849", "Ga 12.007 2.328 8.392", "Ga 2.561 5.192 8.024", "Ga 5.266 4.482 9.616", "Ga 6.504 12.140 9.093", "Ga 10.452 9.852 6.909", "Ga 3.524 3.409 12.030", "Ga 6.084 2.707 5.312", "Ga 7.901 4.419 11.122", "Ga 0.088 9.943 12.412", "Ga 12.285 7.781 9.831", "Ga 4.977 12.797 4.524", "Ga 2.452 2.474 2.522", "Ga 1.853 12.642 0.482", "Ga 9.956 8.623 1.062", "Ga 5.606 9.401 10.312", "Ga 11.549 6.932 6.954", "Ga 0.347 4.681 2.801", "Ga 7.278 8.754 5.822", "Ga 6.289 5.990 5.583", "Ga 0.465 2.972 12.797", "Ga 0.842 5.227 11.001", "Ga 2.109 10.896 5.845", "Ga 7.581 0.479 3.209", "Ga 4.704 4.882 3.230", "Ga 3.947 8.033 5.155", "Ga 3.812 0.302 10.522", "Ga 10.767 5.905 11.981", "Ga 0.943 0.285 3.691", "Ga 2.951 10.605 2.929", "Ga 10.065 5.917 3.054", "Ga 7.650 6.675 8.636", "Ga 7.747 11.712 6.138", "Ga 2.909 7.614 0.298", "O 12.347 5.585 6.072", "O 4.742 4.673 11.372", "O 0.972 3.364 1.745", "O 12.742 8.330 3.403", "O 4.763 1.501 5.627", "O 12.643 2.801 6.721", "O 9.720 10.205 2.159", "O 3.020 8.912 3.715", "O 11.284 0.973 10.823", "O 4.859 6.825 6.356", "O 5.790 4.445 4.787", "O 3.701 2.507 0.835", "O 2.077 7.269 5.621", "O 2.221 4.441 6.353", "O 0.199 3.847 4.403", "O 6.348 9.028 2.635", "O 6.312 11.389 7.348", "O 12.341 0.295 5.132", "O 1.038 7.050 10.493", "O 7.766 8.300 7.536", "O 9.367 12.612 3.789", "O 1.890 1.706 4.428", "O 5.728 1.227 3.084", "O 12.391 3.789 11.378", "O 11.804 8.815 0.717", "O 3.927 9.864 10.871", "O 5.528 9.248 5.528", "O 12.464 6.072 12.598", "O 8.236 10.146 5.052", "O 1.932 4.251 12.168", "O 7.086 10.447 9.799", "O 7.988 12.121 12.141", "O 1.769 11.447 4.110", "O 4.643 6.735 3.627", "O 0.331 11.731 9.952", "O 7.454 7.236 4.746", "O 10.017 5.191 4.727", "O 8.875 4.673 2.282", "O 12.804 7.674 8.036", "O 7.522 3.632 12.765", "O 0.711 1.754 9.338", "O 7.444 11.767 2.052", "O 10.127 6.023 7.668", "O 3.464 7.198 11.353", "O 4.016 8.911 1.099", "O 1.454 4.419 9.285", "O 7.115 5.953 12.060", "O 8.495 1.695 1.988", "O 10.876 8.289 5.940", "O 7.821 2.393 4.462", "O 7.965 0.570 9.036", "O 8.422 5.208 9.493", "O 6.799 12.486 4.761", "O 6.862 6.682 1.842", "O 7.155 2.700 6.913", "O 8.531 9.353 0.069", "O 9.950 11.675 9.884", "O 10.983 10.612 5.024", "O 12.052 9.396 10.781", "O 11.207 0.715 7.885", "O 0.138 11.773 0.060", "O 10.763 3.281 9.316", "O 1.338 12.023 7.130", "O 4.364 6.365 0.825", "O 5.393 0.933 8.422", "O 8.226 7.894 10.006", "O 1.830 9.456 8.932", "O 3.950 4.045 8.488", "O 2.436 10.979 1.261", "O 9.500 7.638 2.706", "O 2.847 6.998 8.258", "O 5.062 9.053 8.504", "O 4.595 11.396 3.305", "O 8.939 10.897 7.500", "O 5.907 4.052 2.023", "O 2.586 1.920 7.404", "O 11.529 2.118 0.416", "O 1.601 5.843 3.531", "O 9.912 3.446 6.590", "O 3.252 12.367 8.926", "O 9.793 4.397 11.559", "O 6.233 1.300 0.287", "O 5.334 11.084 0.444", "O 3.929 11.913 6.093", "O 1.569 7.413 1.508", "O 11.761 5.844 2.335", "O 10.511 2.497 4.120", "O 8.946 0.372 6.487", "O 11.724 10.957 7.672", "O 0.730 9.577 6.034", "O 3.499 3.602 3.429", "O 7.501 5.607 6.920", "O 9.063 1.764 11.571", "O 3.095 12.235 11.966", "O 5.549 12.521 10.674", "O 10.358 9.142 8.736", "O 3.430 2.145 10.558", "O 9.580 7.074 12.744", "O 6.074 8.188 11.630", "O 6.680 3.325 9.914", "O 5.804 6.259 9.130", "O 1.998 0.711 2.118", "O 3.197 9.450 6.529", "O 1.143 1.297 12.212", "O 1.784 9.222 12.143", "O 10.267 12.141 0.211", "O 12.125 0.237 2.611", "O 11.173 6.337 10.181"], "greatest_shear_stress_from_being_held_cubic_GPa": 1.2}, "network_in_r²SCAN": {"percent_of_atoms_by_their_number_of_bonds": {"Ga": {"4": 50, "5": 42, "6": 8}, "O": {"2": 2, "3": 91, "4": 7}}, "bonds'_quartiles_Å": {"Ga–O": [1.85, 1.889, 1.946]}, "percent_of_linked_polyhedra_that_share": {"a corner": 87, "an edge": 13, "a face": 0}, "radius_of_a_cell's_widest_void_to_the_nuclei_Å": 2.5, "Bragg_strength": 0.18, "percent_of_crystal-like_atoms": 6, "mean_Bader_charges_e": {"Ga": 1.98, "O": -1.32}}, "edge_states_in_HSE06": {"highest_filled": {"atoms_that_it_is_spread_over": 6, "percent_on": {"Ga": 4, "O": 96}}, "lowest_empty": {"atoms_that_it_is_spread_over": 164, "percent_on": {"Ga": 47, "O": 53}}}, "warnings_on_these_values": ["permittivities: soft_polar_mode"], "values": {"gap, in eV": {"r²SCAN": 2.29, "TASK": 3.46, "HSE06": 3.44, "HISS": 4.49, "DD-PBE0": 4.74, "DD-RSH-CAM": 5.49, "G₀W₀ on r²SCAN": 4.13}, "valence edge against a reference at the O atoms, in eV": {"r²SCAN": -10.19, "TASK": -10.72, "HSE06": -10.98, "HISS": -12.05, "DD-PBE0": -11.82, "DD-RSH-CAM": -12.55}, "conduction edge against a reference at the O atoms, in eV": {"r²SCAN": -7.9, "TASK": -7.26, "HSE06": -7.54, "HISS": -7.56, "DD-PBE0": -7.08, "DD-RSH-CAM": -7.05}, "electron's effective mass, in m₀": {"r²SCAN": 0.277, "TASK": 0.329, "HSE06": 0.293}, "optical permittivity ε∞": {"r²SCAN": 3.61, "DD-PBE0": 3.31}, "ions' part of the static permittivity": {"r²SCAN": 8.0}, "density, in g/cm³": {"r²SCAN": 5.34}, "mean Ga–O bond, in Å": {"r²SCAN": 1.912}, "mean number of bonds of Ga": {"r²SCAN": 4.58}, "mean number of bonds of O": {"r²SCAN": 3.06}}, "ageing_in_r²SCAN": {"trials": 396, "of_which_lowered_the_cell": 0, "lower_forms_taken": 0, "each_cell's_fall_in_energy_eV": [0.0], "like_trials_afterwards_at_random_sites": 24, "falls_of_over_0.04_eV_in_those": []}, "note_on_the_runs": "A run of the ageing, or of its test, holds dozens to hundreds of relaxations, of which only the longest gives the steps and atoms below. A figure in a warning there is one run's.", "run_times": ["anneals by molecular dynamics, and relaxations with a learned potential, and not DFT, 7 runs (180 atoms): 141 to 1,113 s each on one shared H100.", "r²SCAN relaxation of the atoms and the volume, in our DFT code (180 atoms): 7 s on one H200.", "r²SCAN relaxations that age the cell, in our DFT code (181 atoms): 1,161 s on one H200.", "permittivities by perturbation theory, in r²SCAN and then DD-PBE0, in our DFT code (180 atoms): 168 s on one H200.", "single points in r²SCAN, TASK, HSE06, HISS, DD-PBE0, DD-RSH-CAM, with the search for lower states, in our DFT code (180 atoms): 187 s on one H200.", "G₀W₀ on r²SCAN, in our DFT code (180 atoms): 44 s on one H200.", "effective masses by perturbation theory, in r²SCAN, TASK and HSE06, in our DFT code (180 atoms): 24 s on one H200.", "r²SCAN relaxations that test the cell's ageing, in our DFT code (179 atoms): 84 s on one H200."]}